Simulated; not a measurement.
{"formula": "Na5Ce2F12", "space_group": "C2/m", "property": "magnetic ground state among collinear orders", "method": {"name": "r²SCAN+U (U = 1 eV on Ce)", "program": "dft", "known_error": "On oxides and halides of Ce and uranium we have tested it on only two measured magnets, which are too few to give its error."}, "notes": ["The moments are spins alone, and a site's is that within a sphere whose radius is about 0.4 of its atom's shortest bond.", "The polarisation is averaged over about 0.1 eV.", "The electrons with a U may settle in several states, and this is the lowest that a search found in this cell. The moment on Ce is the spin alone, without the orbital moment, which opposes the spin and is usually larger."], "caution": "Some of these results are doubtful; see the notes after them.", "values": {"magnetic_order": "ferromagnetic", "kind_of_order_is_decided_in_this_method": false, "net_moment_μB_per_formula_unit": 1.0, "magnetisation_T": 0.045, "site_moments_μB": {"Ce": 0.48}, "spin_polarisation_at_fermi_level_percent": 100, "whole_band_gap_of_the_insulating_spin_eV": 4.72, "list_of_orders": [{"order": "spins opposed in none of the Ce–Ce pairs at 4.00 Å, none at 4.09 Å, none at 5.77 Å and all at 6.23 Å", "energy_meV_per_magnetic_atom": 0.0}, {"order": "parallel spins", "energy_meV_per_magnetic_atom": 0}, {"order": "spins opposed in none of the Ce–Ce pairs at 4.00 Å, none at 4.09 Å, all at 5.77 Å and none at 6.23 Å", "energy_meV_per_magnetic_atom": 0.0}, {"order": "spins opposed in none of the Ce–Ce pairs at 4.00 Å, none at 4.09 Å, all at 5.77 Å and all at 6.23 Å", "energy_meV_per_magnetic_atom": 0.0}, {"order": "spins opposed in all of the Ce–Ce pairs at 4.00 Å, none at 4.09 Å, none at 5.77 Å and half at 6.23 Å", "energy_meV_per_magnetic_atom": 2.3}]}, "structure": {"cell": {"a": 12.462, "b": 8.085, "c": 5.77, "beta": 116.34}, "sites": [["Na", "2a", 0, 0, 0], ["Na", "4i", 0.2374, 0, 0.2901], ["Na", "4i", 0.2898, 0, 0.8323], ["Ce", "4h", 0, 0.2529, 0.5], ["F", "4i", 0.0945, 0, 0.4354], ["F", "4i", 0.4097, 0, 0.2561], ["F", "8j", 0.1275, 0.1659, 0.9043], ["F", "8j", 0.1401, 0.3274, 0.3846]], "relaxed_in": "r²SCAN+U (U = 1 eV on Ce)", "starting_structure": "a calculated one from the Alexandria database"}, "ground_state": {"method": "r²SCAN+U", "program": "dft", "energy_above_hull_meV_per_atom": 56}, "notes_on_the_results": {"notes": ["By their coarse meshes of k-points, the list's energies can be several meV off.", "The magnetic order is undecided, since the lowest states are too close to rank with confidence. One of them has opposed spins and no net moment, and the values are for another.", "This is the lowest state found from 13 collinear starts. The list's distances and energies, per Ce, are from rougher runs with fewer k-points, on the structure relaxed from parallel spins. With the full k-points, and relaxed only where that promised a gain, the best other state lies within 0.1 meV per Ce of it. The list leaves out further states, from +2.0 up.", "It is a half-metal, with its gap in the minority spin.", "The crystal comes out as a metal with its U, which suits insulators: a U favours moments, and an order of charges or orbitals that would open a gap can be missed."]}}